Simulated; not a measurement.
{"formula": "InTcI6", "space_group": "C2/m", "property": "refractive index and optical absorption", "method": {"name": "r²SCAN+rVV10 by independent particles, moved to HSE06's gap, without excitons, local fields, phonons or spin–orbit coupling", "program": "dft", "known_error": "We have no test on magnets, and in our tests on 54 other crystals with direct gaps over 1.2 eV, it missed the refractive index measured below the gap by 3% on average."}, "notes": ["In a magnet one shift for all transitions is crude, and those within an ion's own shell, which colour many such crystals, are missing. Local fields would lower the index and the absorption most for light polarised perpendicular to its chains. If p, d or f levels of I form a band edge, spin–orbit coupling mixes them, which can brighten a weak or forbidden transition, though not one that parity forbids, and can shrink the spread between polarisations.", "Spin–orbit coupling, which is left out, may change the gap and this spectrum.", "The onsets share the error of HSE06's gap. In our one test on a magnet of a 4d or 5d metal HSE06's gap was about 2 eV wider than the measured one, and in 44 magnetic insulators of 3d metals it missed by 0.7 eV on average.", "The remaining notes are on the crystal's structure and ground state.", "Without a U, the gap in r²SCAN+rVV10 of a compound with moments on an open d shell can be several times too narrow.", "r²SCAN+rVV10 can choose the wrong magnetic order, or give one to a crystal that really has none."], "values": {"refractive_index_at_long_wavelengths": 2.49, "electronic_permittivity": 6.22, "refractive_index_at_589_nm": 2.67, "refractive_index_at_589_nm_by_polarisation": {"at 35° from c": 2.71, "along b": 2.66, "at 30° from a": 2.75}, "birefringence_at_long_wavelengths": 0.441, "birefringence_at_589_nm": 0.088, "abbe_number": null, "onset_of_direct_absorption_at_1_per_μm_eV": 1.64, "onset_above_band_gap_eV": 0.12, "onset_of_direct_absorption_at_10_per_μm_eV": 1.93, "direct_absorption_at_589_nm_per_μm": 14, "efficiency_of_an_ideal_solar_cell_0.5_μm_thick_by_direct_absorption_percent": 27.8}, "structure": {"cell": {"a": 7.03, "b": 12.261, "c": 7.182, "beta": 95.36}, "sites": [["In", "2a", 0, 0, 0], ["Tc", "2c", 0, 0, 0.5], ["I", "4i", 0.3149, 0, 0.7582], ["I", "8j", 0.1567, 0.1554, 0.2839]], "relaxed_in": "r²SCAN+rVV10", "starting_structure": "a calculated one from the Alexandria database"}, "ground_state": {"method": "r²SCAN+rVV10", "program": "dft", "energy_above_hull_meV_per_atom": 49, "magnetic_order": "antiferromagnetic"}, "notes_on_the_results": {"notes": ["Every transition is moved up by 0.74 eV, which makes the least direct gap 1.52 eV, as in HSE06. That is also its band gap.", "The transition across r²SCAN+rVV10's least direct gap is forbidden or nearly so: its Kane energy 2|p|²/m is under 0.01 eV. The first transition at that point whose mean Kane energy is 1 eV or more lies 1.70 eV higher.", "Some polarisation reaches 1 per μm at 1.61 eV, and each has done so by 2.02 eV. But they don't all reach it at once until 2.38 eV.", "Up to 9 eV, the mean ε₂, smoothed by 0.1 eV, has 5 peaks, of which the lowest in energy and the most prominent are 3.1 at 2.0 eV, 5.0 at 3.3 eV, 5.0 at 3.9 eV and 6.1 at 7.1 eV.", "Light of 589 nm lies above the direct gap, so the index there is the real part of a complex one, which we haven't tested and which can change fast with the wavelength. The mean index doesn't rise from 656 nm to 486, where it is 2.89 and 2.80, so it has no Abbe number.", "Sunlight (AM1.5G) offers 28.5 mA/cm² above the band gap of 1.52 eV, of which a film 500 nm thick on a mirror, with no reflection at its front, absorbs 24.9. With only the radiative loss of a perfect absorber with that gap, a film's efficiency would be 27.8%."]}, "run_times": {"this_property": ["HSE06 single point with band energies (16 atoms, 12 k-points, bands at 3 k-points, spin-polarised): 1.9 min on 16 vCPUs (Intel Xeon).", "r²SCAN+rVV10 single point with independent-particle optics (16 atoms, 80 k-points, 20-point k-mesh for the optics, 244 bands, k·p interpolation between the k-points, spin-polarised): 3.9 min on 16 vCPUs (Intel Xeon).", "r²SCAN+rVV10 single point with independent-particle optics (16 atoms, 80 k-points, 1 k-point for the optics, 38 empty bands, spin-polarised): 1.9 min on 16 vCPUs (Intel Xeon).", "Together these used 2.1 vCPU-hours."]}}